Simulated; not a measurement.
{"formula": "Sc4GeC2", "space_group": "Cmcm", "property": "relaxed structure and formation energy", "method": {"name": "r²SCAN", "program": "dft", "known_error": "On alloys and other crystals with few anions or none in our tests, it missed measured formation enthalpies by 0.05 eV per atom and volumes by 1.5% on average. Its competing phases and elements may have used any of our builds. Put on one zero, their energies agreed within 0.13 meV per atom in nine of ten, but about one magnetic run in fifty ended in another state."}, "notes": ["A learned potential took the relaxation's first steps, and DFT finished it. No distortion of lower symmetry was looked for, except any that an order of spins or orbitals brings, so the crystal may be unstable against one.", "The hull is built from a list of measured and predicted phases of these elements, in the same method. Most of those were relaxed by a learned potential and then loosely by DFT, which in a few left the potential's cell as it was.", "In our tests the cohesive energies of 22 transition metals missed by 0.4 eV per atom on average, and a compound carries its elements' errors in proportion.", "The states at the Fermi level are averaged over about 0.1 eV.", "A label such as Sc1 counts that element's sites, in the structure's order.", "The formation energy is relative to hcp Sc (ferromagnetic in r²SCAN, unlike the real metal; the moments lower that metal by about 40 meV per Sc atom), diamond Ge and graphite.", "Our list of phases has no other structure of this formula, so none was compared.", "r²SCAN can give a metal moments that are too large, or that the real one lacks, and can choose the wrong order."], "caution": "Some of these results are doubtful; see the notes after them.", "values": {"formation_energy_eV_per_atom": -0.739, "energy_above_hull_meV_per_atom": 40, "cohesive_energy_eV_per_atom": 5.77, "band_gap_eV": 0.0, "states_at_fermi_level_per_eV_per_atom": 0.24, "unenhanced_sommerfeld_coefficient_mJ_per_K2_per_mol_of_atoms": 0.56, "density_g_per_cm3": 4.03, "volume_Å3_per_atom": 16.27, "magnetic_order": "ferromagnetic", "kind_of_order_is_decided_in_this_method": false, "net_moment_μB_per_formula_unit": 0.64, "dimensions_of_bonding": 3, "is_polar": false, "nearest_neighbours_Å": {"Sc–C": 2.26, "Sc–Ge": 2.73}, "neighbours": {"Sc1": "4 C at 2.40 Å, 12 Sc at 3.21 to 3.51 Å and 2 Ge at 3.22 Å", "Sc2": "2 C at 2.34 Å (146° apart), 2 Ge at 2.73 Å and 10 Sc (4 at 3.22, 2 at 3.40 and 4 at 3.51 Å)", "Sc3": "3 C (1 at 2.26 and 2 at 2.28 Å), 2 Ge at 2.82 Å and 10 Sc at 2.98 to 3.47 Å", "Ge": "8 Sc (2 at 2.73, 4 at 2.82 and 2 at 3.22 Å)", "C": "6 Sc at 2.26 to 2.40 Å [CSc₆ octahedron, angles 82 to 96°]"}, "shortest_distances_of_other_pairs_Å": {"Ge–Ge": 3.4}, "lowest_mixture_of_other_formulas": [{"formula": "Sc3GeC", "space_group": "Pm-3m", "share_of_atoms": 0.714, "formation_energy_eV_per_atom": -0.851, "structure_is_by_analogy": true}, {"formula": "Sc15C19", "space_group": "P4/mnc", "share_of_atoms": 0.157, "formation_energy_eV_per_atom": -0.563, "structure_is_from": "the Materials Project"}, {"formula": "Sc4C3", "space_group": "I-43d", "share_of_atoms": 0.129, "formation_energy_eV_per_atom": -0.641, "structure_is_from": "the Materials Project"}], "energy_above_that_mixture_meV_per_atom": 40}, "structure": {"cell": {"a": 3.404, "b": 11.342, "c": 11.8}, "sites": [["Sc", "4a", 0, 0, 0], ["Sc", "4c", 0, 0.425, 0.25], ["Sc", "8f", 0, 0.2617, 0.6031], ["Ge", "4c", 0, 0.1129, 0.25], ["C", "8f", 0, 0.365, 0.0603]], "relaxed_in": "r²SCAN", "before_relaxation": {"source": "a calculated one from the Alexandria database", "space_group": "Cmcm", "cell": {"a": 3.409, "b": 11.368, "c": 11.846}, "sites": [["Sc", "4a", 0, 0, 0], ["Sc", "4c", 0, 0.4243, 0.25], ["Sc", "8f", 0, 0.2618, 0.6028], ["Ge", "4c", 0, 0.1131, 0.25], ["C", "8f", 0, 0.3652, 0.0604]]}}, "notes_on_the_results": {"notes": ["A rougher run with slight opposed spins ended close enough in energy to parallel spins that those may not be the lowest, so the kind of order isn't decided.", "Through its 4 C, Sc1 shares edges with 4 Sc, and corners with 12 Sc (Sc–C–Sc 94 to 175°). Through its 2 C, Sc2 shares corners with 10 Sc (Sc–C–Sc 88 to 166°). Through its 3 C, Sc3 shares edges with 3 Sc, and corners with 9 Sc (Sc–C–Sc 88 to 175°). That count leaves out Ge.", "Its electrons could fill whole bands, but these overlap the next by at least 1.49 eV."]}, "run_times": {"relaxation_and_ground_state": ["The learned potential PET-MAD, first guess at the structure, which DFT may not use (14 atoms): 13 s on 4 vCPUs (Intel Xeon).", "r²SCAN single point, 2 runs (14 atoms): 17 s (180 k-points, light settings) and 20 s (48 k-points, spin-polarised) on 4 vCPUs (AMD EPYC).", "r²SCAN single point, 9 runs: from 9 s (14 atoms, 180 k-points, spin-polarised, light settings) to 36 s (28 atoms, 90 k-points, spin-polarised, light settings) on 16 vCPUs (AMD EPYC), summing to 3.0 min.", "r²SCAN relaxation, 4 runs (14 atoms): from 16 s (192 k-points, 5 steps) to 36 s (450 k-points, spin-polarised, 4 steps) on 16 vCPUs (AMD EPYC), summing to 93 s.", "r²SCAN single point with band energies (14 atoms, 450 k-points, bands at 198 k-points, spin-polarised): 25 s on 16 vCPUs (AMD EPYC).", "Together these used 83 vCPU-minutes."]}}